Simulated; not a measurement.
{"formula": "AgCu2RuF8", "space_group": "P-1", "property": "band gap and magnetic moments under pressure", "method": {"name": "r²SCAN, from cells of slightly less and more volume with the shape and atoms relaxed, at 0 K", "program": "dft", "known_error": "In our tests of r²SCAN on nine mostly stiff crystals without moments, the gap's dE/d ln V was on average 1.0 eV from the measured one and its dE/dP 7 meV per GPa, though a soft crystal's error per GPa can be many times that, and those tests say nothing of a magnet's slopes."}, "notes": ["The remaining notes are on the crystal's structure and ground state.", "r²SCAN can choose the wrong magnetic order, or give one to a crystal that really has none."], "caution": "Some of these results are doubtful; see the notes after them.", "values": {"gap_slope_with_pressure_meV_per_GPa": -10.1, "gap_slope_with_log_volume_eV": 0.46, "least_direct_gap_slope_with_log_volume_eV": 0.26, "log_moment_slope_with_log_volume": -0.05, "hydrostatic_bulk_modulus_GPa": 45.9}, "structure": {"cell": {"a": 4.781, "b": 4.806, "c": 6.945, "alpha": 82.88, "beta": 82.42, "gamma": 85.81}, "sites": [["Ag", "1a", 0, 0, 0], ["Cu", "2i", 0.4729, 0.4806, 0.238], ["Ru", "1b", 0, 0, 0.5], ["F", "2i", 0.2168, 0.8058, 0.7054], ["F", "2i", 0.2537, 0.838, 0.2822], ["F", "2i", 0.2511, 0.3127, 0.4687], ["F", "2i", 0.3044, 0.3493, 0.9833]], "relaxed_in": "r²SCAN", "starting_structure": "a calculated one from the Alexandria database"}, "ground_state": {"method": "r²SCAN", "program": "dft", "energy_above_hull_meV_per_atom": 51, "band_gap_eV": 0.14, "magnetic_order": "ferromagnetic", "kind_of_order_is_decided_in_this_method": false}, "notes_on_the_results": {"notes": ["With 1% less and more volume (steps of 0.01 in ln V), and the shape and atoms relaxed, in the same magnetic order, the pressure changes by +0.47 and −0.45 GPa, which is a bulk modulus of 45.9 GPa. Each 1% of volume changes a by 0.37%, b by 0.45% and c by 0.29%, and the angles too.", "The r²SCAN gap changes by −3 meV when squeezed and by +6 meV when stretched, so dE/d ln V is 0.46 eV and dE/dP is −10.1 meV per GPa. The two sides differ, so that slope is rough.", "The least direct gap changes by −1 meV when squeezed and by +4 meV when stretched, so its dE/d ln V is 0.26 eV and its dE/dP is −5.6 meV per GPa. The two sides differ, so that slope is rough.", "The integral of the spin density's size, which is 0.26 μB per atom, changes by +0.05% when squeezed and by −0.05% when stretched, so d ln m/d ln V is −0.05. The net moment doesn't change.", "A slope of under 1 eV in the volume is within the method's error, so even its sign is unsure.", "The remaining notes are on the crystal's structure and ground state.", "The magnetic order is undecided, since the lowest states are too close to rank with confidence.", "The gap depends on the order: in r²SCAN and on the same k-points, another state, with opposed spins and no net moment, has a gap that is 0.11 eV wider.", "Without a U, the gap in r²SCAN of a compound with moments on an open d shell can be several times too narrow.", "The ground state leaves out spin–orbit coupling, which is strong on Ru, and can change or remove the moments, and with them the order and any gap."]}, "run_times": {"this_property": ["r²SCAN relaxation in a fixed cell, 11 runs (12 atoms, 280 k-points, spin-polarised): from 26 s (1 step) to 76 s (5 steps) on 16 vCPUs (AMD EPYC), summing to 10 min.", "r²SCAN single point with band energies, 3 runs (12 atoms, 280 k-points, bands at 417 k-points, spin-polarised): 32 to 35 s each on 16 vCPUs (AMD EPYC), summing to 1.7 min.", "Together these used 3.1 vCPU-hours."]}}